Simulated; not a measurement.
{"formula": "Hg6Cr2O9", "space_group": "P2_12_12_1", "property": "orbital make-up of the electronic states", "method": {"name": "r²SCAN+U (U = 1 eV on Cr), with Löwdin's projections of the states", "program": "our DFT code", "known_error": "In our tests on eleven compounds of Cr to Ni, VASP's U, which acts on other orbitals than our DFT code's, gave the d states 1 to 9 points more of the valence edge, in one made the lowest empty state another band's, and moved the d states' centre up by up to 0.4 eV and the anion's p down by up to 0.6 in the five where those were compared, while another choice of orbitals often changes a share by 10 to 60% of itself."}, "notes": ["Our DFT code projects the states on free atoms' orbitals, made orthogonal by Löwdin's method, and our own script averages over energy, so counts and shares are approximate.", "A shell's centre is the mean energy of the middle 80% of its filled states, over all its element's atoms, and its marks are the means around their 10% and 90% points. Its count includes its share of the bonds, so a formally empty shell has one too.", "What a shell has below the lowest energy that is counted, as in the 2s bands of N, O and F, is left out, so its count can be short.", "Energies are from the valence-band top, and states are counted down to −12 eV, or −17 for Hg 5d. A shell may have gaps between its marks, so its centre is a mean and needn't be a level. Weight in a distant band can pull a mark far out, and the centre too.", "The U lowers the filled states of the shell that it acts on and raises the empty ones, so these figures depend on its size.", "The shares of the highest filled and the lowest empty state are means over any states that are degenerate with them. Those within 0.3 eV can differ, since a flatter band nearby can outweigh that state.", "These states are calculated without spin–orbit coupling, which would split Hg 5d.", "The remaining notes are on the crystal's structure and ground state.", "In our tests on oxides, the gap in r²SCAN with a U missed measured ones by 0.5 eV on average, and was about as often too wide as too narrow."], "caution": "Some of these results are doubtful; see the notes after them.", "values": {"filled_shells": {"Hg 5d": {"electrons_per_atom": 9.9, "centre_eV": -5.14, "lower_mark_eV": -6.4, "upper_mark_eV": -3.7}, "Cr 3d": {"electrons_per_atom": 3.9, "centre_eV": -4.02, "lower_mark_eV": -5.3, "upper_mark_eV": -2.5}, "O 2p": {"electrons_per_atom": 4.8, "centre_eV": -2.64, "lower_mark_eV": -5.3, "upper_mark_eV": -0.8}}, "shares_within_0.3_eV_of_the_valence_band_top_percent": {"O 2p": 42, "Hg 5d": 4, "Cr 3d": 3, "the rest": 51}, "shares_within_0.3_eV_of_the_conduction_band_bottom_percent": {"Cr 3d": 40, "O 2p": 27, "Hg 5d": 2, "the rest": 31}, "shares_of_the_highest_filled_state_percent": {"O 2p": 43, "Cr 3d": 4, "Hg 5d": 3, "the rest": 50}, "shares_of_the_lowest_empty_state_percent": {"Cr 3d": 30, "O 2p": 19, "Hg 5d": 4, "the rest": 47}}, "structure": {"cell": {"a": 7.399, "b": 8.071, "c": 20.396}, "sites": [["Hg", "4a", 0.0265, 0.0212, 0.4548], ["Hg", "4a", 0.0364, 0.4423, 0.8614], ["Hg", "4a", 0.0884, 0.6518, 0.6199], ["Hg", "4a", 0.1013, 0.7767, 0.306], ["Hg", "4a", 0.1214, 0.2485, 0.535], ["Hg", "4a", 0.2133, 0.6803, 0.1943], ["Cr", "4a", 0.0265, 0.0843, 0.0587], ["Cr", "4a", 0.2001, 0.8181, 0.7983], ["O", "4a", 0.0204, 0.2804, 0.0953], ["O", "4a", 0.0577, 0.9508, 0.7677], ["O", "4a", 0.0906, 0.7023, 0.8543], ["O", "4a", 0.1199, 0.0989, 0.9872], ["O", "4a", 0.1314, 0.0789, 0.3336], ["O", "4a", 0.1451, 0.9595, 0.1041], ["O", "4a", 0.1776, 0.5146, 0.4493], ["O", "4a", 0.2215, 0.299, 0.2401], ["O", "4a", 0.2263, 0.4268, 0.602]], "relaxed_in": "r²SCAN+U (U = 1 eV on Cr)", "starting_structure": "a calculated one from the Materials Project"}, "ground_state": {"method": "r²SCAN+U", "program": "our DFT code", "energy_above_hull_meV_per_atom": 9, "magnetic_order": "none"}, "notes_on_the_results": {"notes": ["The rest of the states lies in shells that aren't named, such as most elements' outer s, or in no orbital, as between the atoms. At the valence-band top and lowest empty state it is so large that the named shells are a poor description. Most metals' empty p shells aren't projected on, so their neighbours' counts and shares take in part of that weight."]}, "run_times": {"this_property": ["Our DFT code, r²SCAN+U single point with density of states (68 atoms, 36 k-points, 168-point k-mesh for the density of states): 15 min on 32 vCPUs (Intel Xeon)."]}}